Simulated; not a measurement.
{"formula": "RhV3Te8", "space_group": "C2/m", "property": "relaxed structure and formation energy", "method": {"name": "r²SCAN+rVV10", "program": "dft", "known_error": "On layered crystals in our tests, it missed measured formation enthalpies by 0.08 eV per atom and volumes by 1.9% on average. Its competing phases and elements may have used any of our builds. Put on one zero, their energies agreed within 0.13 meV per atom in nine of ten, but about one magnetic run in fifty ended in another state."}, "notes": ["A learned potential took the relaxation's first steps, and DFT finished it. No distortion of lower symmetry was looked for, except any that an order of spins or orbitals brings, so the crystal may be unstable against one.", "The values with spin–orbit coupling rest on a further run, with no atom moved and the spins started along c. All the others leave it out.", "The hull is built from a list of measured and predicted phases of these elements, in the same method. Most of those were relaxed by a learned potential and then loosely by DFT, which in a few left the potential's cell as it was.", "In our tests the cohesive energies of 22 transition metals missed by 0.4 eV per atom on average, and a compound carries its elements' errors in proportion.", "The states at the Fermi level are averaged over about 0.1 eV.", "A label such as V1 counts that element's sites, in the structure's order.", "The formation energy is relative to fcc Rh, bcc V and trigonal Te.", "Our list of phases has no other structure of this formula, so none was compared.", "r²SCAN+rVV10 can give a metal moments that are too large, or that the real one lacks, and can choose the wrong order."], "caution": "Some of these results are doubtful; see the notes after them.", "values": {"formation_energy_eV_per_atom": -0.442, "energy_above_hull_meV_per_atom": 88, "cohesive_energy_eV_per_atom": 3.83, "band_gap_eV": 0.0, "states_at_fermi_level_per_eV_per_atom": 0.37, "unenhanced_sommerfeld_coefficient_mJ_per_K2_per_mol_of_atoms": 0.86, "density_g_per_cm3": 6.82, "volume_Å3_per_atom": 25.91, "magnetic_order": "antiferromagnetic", "kind_of_order_is_decided_in_this_method": true, "net_moment_μB_per_formula_unit": 0.0, "formation_energy_with_spin_orbit_eV_per_atom": -0.44, "band_gap_with_spin_orbit_eV": 0.0, "states_at_fermi_level_with_spin_orbit_per_eV_per_atom": 0.38, "dimensions_of_bonding": 2, "is_polar": false, "nearest_neighbours_Å": {"V–Te": 2.6, "Rh–Te": 2.66}, "neighbours": {"Rh": "6 Te at 2.66 to 2.70 Å and 2 V at 3.08 Å [RhTe₆ octahedron, angles 82 to 107°]", "V1": "6 Te at 2.60 to 2.80 Å [VTe₆ octahedron, angles 82 to 100°]", "V2": "6 Te at 2.62 to 2.78 Å, 1 Rh at 3.08 Å and 1 V at 3.29 Å [VTe₆ octahedron, angles 79 to 110°]", "Te1, Te3, Te5 and Te6": "2 V at 2.62 to 2.78 Å and 1 Rh at 2.66 to 2.70 Å", "Te2 and Te4": "3 V at 2.60 to 2.80 Å"}, "lowest_mixture_of_other_formulas": [{"formula": "VTe2", "space_group": "Pa-3", "share_of_atoms": 0.75, "formation_energy_eV_per_atom": -0.547, "structure_is_by_analogy": true}, {"formula": "RhTe2", "space_group": "C2/m", "share_of_atoms": 0.25, "formation_energy_eV_per_atom": -0.479, "structure_is_by_analogy": true}], "energy_above_that_mixture_meV_per_atom": 88}, "structure": {"cell": {"a": 12.388, "b": 7.436, "c": 14.075, "beta": 106.42}, "sites": [["Rh", "4i", 0.2249, 0, 0.252], ["V", "4i", 0.262, 0, 0.7498], ["V", "8j", 0.0149, 0.2211, 0.2517], ["Te", "4i", 0.1216, 0, 0.3938], ["Te", "4i", 0.1248, 0, 0.8771], ["Te", "4i", 0.3808, 0, 0.1511], ["Te", "4i", 0.3811, 0, 0.6246], ["Te", "8j", 0.1254, 0.2511, 0.1191], ["Te", "8j", 0.1336, 0.2604, 0.6366]], "relaxed_in": "r²SCAN+rVV10", "before_relaxation": {"source": "a calculated one from the Alexandria database", "space_group": "R-3m", "cell": {"a": 7.313, "c": 21.191}, "sites": [["Rh", "3a", 0, 0, 0], ["V", "9e", 0.5, 0, 0], ["Te", "6c", 0, 0, 0.2523], ["Te", "18h", 0.165, 0.835, 0.0797]]}}, "notes_on_the_results": {"notes": ["The crystal's relaxation began in space group R-3m with 12 atoms in the primitive cell, and didn't keep that symmetry.", "Through its 6 Te, Rh shares edges with 6 V. Through its 6 Te, each V shares edges with 2 Rh and 4 V.", "The strongest bonds, judged by their lengths, form layers, and the shortest contact between those is Te–Te at 3.87 Å.", "The RhTe₂ in the mixture lies 24 meV per atom below a measured form, which is in space group Pa-3 (COD 4124648).", "Against the structure on which the magnetic orders were first compared, the lowest one's relaxation strains the crystal by up to 2.6% and shifts atoms by up to 0.34 Å."]}, "run_times": {"relaxation_and_ground_state": ["The learned potential PET-OMat, first guess at the structure, which DFT may not use (12 atoms): 10 s on 4 vCPUs (AMD EPYC).", "r²SCAN+rVV10 single point, 2 runs (12 atoms): 11 s (162 k-points, light settings) and 22 s (50 k-points, spin-polarised) on 4 vCPUs (AMD EPYC).", "r²SCAN+rVV10 single point, 13 runs (spin-polarised, light settings): from 8 s (12 atoms, 200 k-points) to 2.3 min (48 atoms, 64 k-points) on 16 vCPUs, summing to 11 min.", "r²SCAN+rVV10 relaxation, 11 runs (spin-polarised): from 23 s (12 atoms, 5×5×5 k-mesh, 8 steps) to 5.8 min (48 atoms, 36 k-points, 12 steps) on 16 vCPUs (AMD EPYC), summing to 21 min.", "r²SCAN+rVV10 single point with band energies (48 atoms, 100 k-points, bands at 85 k-points, spin-polarised): 4.1 min on 16 vCPUs (AMD EPYC).", "r²SCAN+rVV10 single point with density of states (48 atoms, 16 k-points, 128-point k-mesh for the density of states, spin-polarised): 1.7 min on 16 vCPUs (AMD EPYC).", "r²SCAN+rVV10+SOC single point with density of states (48 atoms, 16 k-points, 128-point k-mesh for the density of states): 7.2 min on 16 vCPUs (AMD EPYC).", "Together these used 12 vCPU-hours."]}}